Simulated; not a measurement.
{"material": "amorphous SiO₂/largely crystalline HfO₂ with an oxide layer of 75% Sc and 25% La", "family": "dipole layers between amorphous silica and largely crystalline hafnia", "design": {"dopant": "La", "codopant": "Sc", "share": 75}, "added_cations_1e14_per_cm2": {"La": 1.81, "Sc": 5.44}, "method": "Learned potentials made this structure. NEP89 quenched the two films, and PET-MAD relaxed them, and then, with every mass set to 25 u, melted the middle of the stack at 5000 K, held it at 3200 K for 4.5 ps, cooled it to 1400 K in 9 ps and then to 100 K, and relaxed it. r²SCAN at 500 eV (PAW, Γ point, dipole correction) then relaxed it for up to 12 steps, towards 0.12 eV/Å. Atoms tagged 0 stayed where the potentials put them, and those tagged 2 moved as one body. The undoped stacks' and crystalline oxides' values were calculated beforehand in the DFT code, with the same PAW files. A threshold shift is the vacuum step of a blank, which is the same stack with a layer of HfO₂, less this stack's.", "check_against_measurements": "This method missed its check: for six elements, differences between mean shifts were 0.32 V off, where 0.25 was allowed and predicting no change gives 0.44. That supports a large change's direction, and not its size. The other quantities are unchecked. Measured with Sc alone, in other stacks: −0.05 V for a whole film of its oxide, with fixed charge taken out (Adachi et al., ECS Transactions 11(4), 157, 2007).", "limits": "There is no silicon channel, gate metal or fixed charge, and the layer was put at the interface by hand. The potentials have no explicit long-range electrostatics. PET-MAD's energies favour large dipoles more than r²SCAN's do, so it probably exaggerates differences between layers. The slab's free faces can set its gap. The melt's height is fixed by an assumed volume for each oxide, which the added thickness mostly repeats.", "note": "This is one small glass. Its step scatters from glass to glass by 0.6 to 1.2 V, depending on the layer, so only the mean of many is a prediction. A state's shares are as the DFT code divides it among the atoms, and another division would give other shares.", "zero_of_the_shifts": "The blank only adds HfO₂ to HfO₂, which should shift nothing, yet its vacuum step lies 0.26 ± 0.05 V from that of the stack with no layer, for an unknown cause. So the zero of these shifts is unsure by about that much, and those from the blank were mostly more negative than the measured ones.", "threshold_shift_of_all_cells_V": {"mean": -0.344, "standard_error": 0.061, "cells": 128, "mean_from_the_stack_with_no_layer": -0.079}, "r2SCAN": {"vacuum_step_hafnia_less_silica_eV": -2.17, "slab_gap_eV": 3.844, "highest_filled_state_shares": {"O": 0.94, "Si": 0.03, "Hf": 0.0, "Sc": 0.01, "La": 0.02}, "lowest_empty_state_shares": {"O": 0.39, "Si": 0.0, "Hf": 0.6, "Sc": 0.0, "La": 0.0}, "threshold_shift_V": 1.623, "largest_force_left_eV_per_angstrom": 0.106, "dopants": {"La": {"effective_coordination_number": 5.89, "oxygen_bond_angstrom": 2.444, "share_of_its_oxygens_on_Si": 0.27, "share_of_its_oxygens_on_Hf": 0.55}, "Sc": {"effective_coordination_number": 4.64, "oxygen_bond_angstrom": 2.062, "share_of_its_oxygens_on_Si": 0.45, "share_of_its_oxygens_on_Hf": 0.45}}, "Si_O_Si_bridges": 43, "oxygens_on_one_Si": 11, "O_O_bonds": 0}, "structure_from_the_learned_potentials": {"cell_angstrom": [10.5, 10.5, 29.0], "elements": "O O Si Si O O O O O Si O O O Si Si Si O O Si O Si O O Si O Si O Si O O O O O O O Si Si O Si O Si Si Si O O O Si Si O Si O O O O Si O O Si O O O O O O Si O O O O O Si O Hf O O O O Hf Hf Hf O O O O O Hf O Hf O Hf O O O O Hf Hf O O Hf O O O Hf Hf Hf O O O O Hf O O Hf O O Hf Hf O O O O O O O O Hf O Hf O O O O Hf O O O Hf Hf O Hf O O Hf O O Sc Sc O La O Sc Sc O O Sc O O La Sc O O O O O", "tags": "01011100010100111110101100111011011000000010000101000001101110110101001122121222111121212111222212121112122211222112112212211112111212212221121211111111111111111111", "positions_angstrom": [[4.548, 9.423, 6.329], [9.923, 3.61, 9.272], [1.286, 8.733, 8.938], [0.601, 2.599, 9.739], [3.689, 1.657, 14.048], [3.617, 1.45, 11.007], [8.358, 1.677, 8.499], [8.595, 7.397, 7.792], [8.01, 4.345, 7.604], [4.208, 6.738, 10.343], [7.079, 8.586, 5.839], [0.018, 1.696, 10.952], [4.397, 6.359, 8.716], [4.321, 5.8, 7.219], [2.474, 9.064, 11.596], [2.953, 1.666, 12.526], [8.746, 8.541, 10.113], [7.94, 5.248, 12.541], [9.312, 5.389, 11.716], [0.946, 1.65, 8.481], [9.334, 7.263, 9.276], [2.76, 8.645, 8.25], [5.925, 1.416, 9.737], [3.125, 4.16, 10.968], [8.089, 6.135, 5.613], [7.242, 4.876, 6.26], [7.855, 0.22, 11.592], [4.47, 2.138, 9.793], [2.822, 10.366, 12.588], [6.336, 0.711, 5.357], [5.54, 6.476, 11.162], [3.675, 8.238, 10.857], [6.229, 2.314, 7.396], [1.722, 8.134, 12.707], [3.011, 5.75, 10.897], [0.662, 1.818, 6.87], [0.393, 9.435, 6.263], [3.767, 2.085, 8.331], [6.037, 2.273, 5.799], [2.039, 2.406, 6.294], [8.977, 3.139, 8.068], [6.831, 1.205, 8.397], [10.411, 2.452, 12.386], [0.237, 0.528, 5.964], [6.647, 10.227, 7.776], [4.456, 2.57, 5.658], [3.451, 2.866, 6.913], [8.447, 9.236, 11.567], [1.895, 8.942, 5.821], [0.125, 7.95, 12.989], [9.952, 2.892, 6.785], [6.951, 3.549, 5.287], [3.434, 4.455, 7.196], [9.718, 8.455, 5.67], [8.378, 7.651, 6.205], [4.503, 3.706, 10.206], [1.87, 3.482, 10.19], [3.227, 8.516, 6.676], [9.343, 2.045, 13.523], [9.892, 9.245, 12.358], [10.199, 4.028, 11.991], [3.613, 6.975, 6.349], [3.851, 8.261, 14.68], [3.457, 5.565, 14.67], [6.135, 9.835, 6.278], [9.021, 5.921, 10.166], [0.512, 7.299, 9.114], [7.457, 8.382, 12.546], [0.296, 9.447, 7.876], [5.799, 5.492, 6.653], [3.337, 6.929, 15.462], [1.49, 9.483, 10.36], [1.544, 0.066, 22.183], [5.379, 8.82, 21.704], [5.56, 10.287, 15.009], [0.176, 0.07, 23.656], [9.436, 7.057, 19.457], [9.382, 1.815, 23.284], [1.544, 7.066, 22.182], [9.382, 8.814, 23.286], [1.151, 5.326, 18.031], [9.288, 10.438, 19.598], [6.35, 4.976, 17.773], [1.611, 8.842, 18.143], [5.424, 7.069, 23.662], [8.063, 10.43, 17.799], [8.236, 0.065, 23.712], [5.366, 5.485, 19.489], [2.656, 1.816, 21.9], [10.453, 5.376, 19.642], [6.251, 3.522, 19.958], [8.327, 0.388, 15.884], [0.177, 7.068, 23.657], [8.236, 3.566, 23.71], [4.129, 8.814, 23.287], [6.793, 7.066, 22.188], [4.17, 10.251, 19.449], [0.129, 5.322, 21.699], [2.57, 0.273, 18.352], [7.904, 1.816, 21.9], [3.6, 0.324, 16.656], [1.288, 0.184, 20.05], [7.669, 3.415, 18.23], [1.544, 3.566, 22.183], [5.614, 8.763, 19.558], [8.236, 7.065, 23.713], [5.425, 0.068, 23.661], [7.905, 5.317, 21.899], [8.369, 3.955, 16.443], [5.26, 1.594, 19.622], [7.907, 8.815, 21.9], [5.425, 3.568, 23.662], [4.128, 5.315, 23.288], [9.541, 9.015, 17.531], [3.564, 4.999, 18.722], [4.129, 1.814, 23.289], [2.34, 3.55, 17.815], [6.609, 7.033, 20.064], [0.13, 8.82, 21.7], [5.378, 5.32, 21.705], [1.431, 7.032, 20.049], [0.176, 3.567, 23.655], [2.984, 3.567, 23.71], [1.258, 10.275, 15.469], [1.403, 3.546, 15.918], [10.392, 1.809, 19.595], [6.633, 0.067, 20.032], [6.794, 0.065, 22.189], [4.189, 7.331, 19.458], [9.134, 3.815, 19.543], [6.471, 9.061, 17.699], [2.984, 0.065, 23.711], [2.592, 6.842, 18.31], [0.129, 1.821, 21.698], [2.658, 8.816, 21.896], [3.502, 2.132, 18.879], [9.38, 5.316, 23.285], [6.793, 3.566, 22.188], [5.378, 1.821, 21.704], [0.474, 8.666, 16.162], [4.252, 7.094, 16.84], [2.983, 7.066, 23.71], [10.445, 8.765, 19.529], [2.656, 5.316, 21.898], [3.208, 3.49, 12.464], [6.675, 4.749, 15.679], [6.613, 6.663, 12.771], [6.335, 1.744, 17.86], [10.079, 2.109, 15.8], [1.881, 7.156, 16.206], [5.693, 8.384, 15.813], [5.099, 1.711, 16.046], [6.252, 2.915, 14.94], [6.39, 6.656, 14.905], [3.222, 10.21, 14.732], [10.242, 6.562, 12.314], [1.116, 1.758, 17.925], [7.262, 0.863, 13.641], [2.932, 3.661, 14.657], [8.986, 1.814, 18.027], [1.373, 2.052, 13.057], [3.876, 3.279, 16.442], [10.242, 7.887, 14.554], [1.206, 3.494, 19.989]]}, "structure_after_r2SCAN": {"cell_angstrom": [10.5, 10.5, 29.0], "elements": "O O Si Si O O O O O Si O O O Si Si Si O O Si O Si O O Si O Si O Si O O O O O O O Si Si O Si O Si Si Si O O O Si Si O Si O O O O Si O O Si O O O O O O Si O O O O O Si O Hf O O O O Hf Hf Hf O O O O O Hf O Hf O Hf O O O O Hf Hf O O Hf O O O Hf Hf Hf O O O O Hf O O Hf O O Hf Hf O O O O O O O O Hf O Hf O O O O Hf O O O Hf Hf O Hf O O Hf O O Sc Sc O La O Sc Sc O O Sc O O La Sc O O O O O", "tags": "01011100010100111110101100111011011000000010000101000001101110110101001122121222111121212111222212121112122211222112112212211112111212212221121211111111111111111111", "positions_angstrom": [[4.548, 9.423, 6.329], [9.927, 3.608, 9.275], [1.286, 8.733, 8.938], [0.668, 2.656, 9.694], [3.989, 1.626, 13.84], [3.585, 1.455, 10.886], [8.358, 1.677, 8.499], [8.595, 7.397, 7.792], [8.01, 4.345, 7.604], [4.299, 6.751, 10.32], [7.079, 8.586, 5.839], [0.196, 1.729, 10.931], [4.397, 6.359, 8.716], [4.321, 5.8, 7.219], [2.578, 9.052, 11.532], [3.072, 1.633, 12.44], [8.801, 8.489, 10.084], [8.12, 5.238, 12.594], [9.436, 5.378, 11.665], [0.946, 1.65, 8.481], [9.353, 7.217, 9.246], [2.76, 8.645, 8.25], [5.941, 1.41, 9.74], [3.188, 4.187, 10.895], [8.089, 6.135, 5.613], [7.242, 4.876, 6.26], [8.065, 0.25, 11.392], [4.506, 2.153, 9.75], [2.995, 10.339, 12.49], [6.336, 0.711, 5.357], [5.668, 6.502, 11.081], [3.782, 8.256, 10.794], [6.229, 2.314, 7.396], [1.857, 8.126, 12.665], [3.123, 5.778, 10.936], [0.662, 1.818, 6.87], [0.393, 9.435, 6.263], [3.767, 2.085, 8.331], [6.037, 2.273, 5.799], [2.039, 2.406, 6.294], [8.977, 3.139, 8.068], [6.831, 1.205, 8.397], [10.606, 2.494, 12.343], [0.237, 0.528, 5.964], [6.647, 10.227, 7.776], [4.456, 2.57, 5.658], [3.451, 2.866, 6.913], [8.573, 9.247, 11.485], [1.895, 8.942, 5.821], [0.256, 7.93, 12.903], [9.952, 2.892, 6.785], [6.951, 3.549, 5.287], [3.434, 4.455, 7.196], [9.718, 8.455, 5.67], [8.378, 7.651, 6.205], [4.576, 3.72, 10.161], [1.927, 3.592, 10.064], [3.227, 8.516, 6.676], [9.547, 2.101, 13.472], [9.991, 9.238, 12.335], [10.385, 4.063, 11.952], [3.613, 6.975, 6.349], [4.382, 8.173, 14.329], [4.07, 5.486, 14.374], [6.135, 9.835, 6.278], [9.02, 5.877, 10.138], [0.512, 7.299, 9.114], [7.545, 8.478, 12.501], [0.296, 9.447, 7.876], [5.799, 5.492, 6.653], [3.873, 6.857, 15.138], [1.525, 9.464, 10.36], [2.175, -0.135, 21.886], [6.01, 8.619, 21.407], [5.931, 10.264, 14.826], [0.807, -0.131, 23.359], [10.042, 6.886, 19.217], [10.012, 1.614, 22.986], [2.174, 6.865, 21.885], [10.012, 8.613, 22.989], [1.739, 5.197, 17.754], [9.902, 10.276, 19.373], [6.952, 4.803, 17.436], [2.197, 8.658, 17.861], [6.055, 6.868, 23.365], [8.617, 10.244, 17.559], [8.867, -0.136, 23.414], [5.991, 5.284, 19.158], [3.287, 1.615, 21.602], [11.045, 5.212, 19.356], [6.88, 3.335, 19.658], [8.817, 0.168, 15.656], [0.808, 6.868, 23.359], [8.867, 3.365, 23.413], [4.76, 8.614, 22.99], [7.424, 6.865, 21.891], [4.794, 10.059, 19.169], [0.76, 5.121, 21.402], [3.158, 0.084, 18.142], [8.535, 1.615, 21.602], [4.034, 0.245, 16.399], [1.888, -0.031, 19.794], [8.27, 3.239, 17.875], [2.175, 3.365, 21.885], [6.216, 8.556, 19.273], [8.866, 6.864, 23.416], [6.056, -0.133, 23.363], [8.536, 5.116, 21.602], [8.988, 3.764, 16.122], [5.874, 1.408, 19.341], [8.538, 8.614, 21.603], [6.056, 3.367, 23.365], [4.759, 5.114, 22.991], [10.112, 8.85, 17.328], [4.159, 4.838, 18.451], [4.76, 1.614, 22.992], [2.87, 3.383, 17.628], [7.223, 6.832, 19.766], [0.76, 8.619, 21.402], [6.009, 5.12, 21.408], [2.05, 6.859, 19.769], [0.807, 3.366, 23.357], [3.614, 3.366, 23.413], [1.708, 10.102, 15.222], [1.898, 3.405, 15.763], [10.946, 1.624, 19.312], [7.261, -0.126, 19.725], [7.424, -0.136, 21.891], [4.809, 7.139, 19.144], [9.751, 3.64, 19.197], [7.022, 8.887, 17.418], [3.615, -0.135, 23.414], [3.19, 6.677, 18.015], [0.76, 1.62, 21.4], [3.288, 8.615, 21.599], [4.11, 1.941, 18.638], [10.011, 5.115, 22.987], [7.423, 3.365, 21.891], [6.008, 1.62, 21.407], [0.984, 8.476, 15.917], [4.744, 7.08, 16.543], [3.614, 6.865, 23.412], [11.054, 8.596, 19.262], [3.287, 5.115, 21.6], [3.251, 3.462, 12.362], [7.387, 4.632, 15.277], [6.768, 6.7, 12.663], [6.906, 1.573, 17.573], [10.732, 1.783, 15.518], [2.395, 6.999, 15.842], [6.218, 8.315, 15.57], [5.56, 1.645, 15.914], [6.668, 2.838, 14.74], [6.854, 6.604, 14.749], [3.735, 10.126, 14.495], [10.378, 6.59, 12.139], [1.689, 1.547, 17.696], [7.595, 0.81, 13.498], [3.408, 3.631, 14.512], [9.555, 1.605, 17.749], [1.516, 1.968, 13.056], [4.363, 3.189, 16.25], [10.418, 7.757, 14.469], [1.823, 3.321, 19.7]]}, "run_times": ["melt and quench of 2 cells with the learned potential PET-MAD, 64 runs (164 atoms): 1,986 to 5,424 s each on 4 vCPUs (AMD EPYC, Intel Xeon).", "r²SCAN relaxation, 128 runs (164 atoms): 110 to 802 s each on 16 vCPUs (AMD EPYC, Intel Xeon).", "HSE06 single point, 4 runs (164 atoms): 373 to 626 s each on 16 vCPUs (AMD EPYC, Intel Xeon)."]}